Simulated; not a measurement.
{"formula": "Rb3Mg2SnF9", "space_group": "P-3m1", "property": "effective masses", "method": {"name": "r²SCAN without spin–orbit coupling or phonons, as the bare bands' conductivity masses, averaged over each edge's carriers at 300 K", "program": "The DFT code and BoltzTraP2 26.3.1"}, "notes": ["A carrier's mass is the harmonic mean over directions.", "The distance to the next band is the least at one k-point, among the states within 0.1 eV of the edge.", "Spin–orbit coupling on its heavy atoms can change the masses markedly.", "Values are capped at 50 mₑ. A heavier mass is only rough, and the interpolation's noise can make it far too light.", "The remaining notes are on the crystal's structure and ground state.", "The gap of a halide in r²SCAN is typically 25 to 35% too narrow, by our tests.", "With spin–orbit coupling a gap in r²SCAN is usually too narrow, so it needn't be nearer the real one than the gap without."], "caution": "Some of these results are doubtful; see the notes after them.", "values": {"electron_mass_mₑ": 3.9, "electron_masses_by_direction_mₑ": {"in the ab plane": 3.0, "along c": 8.9}, "electron_density_of_states_mass_mₑ": 10, "effective_density_of_conduction_states_at_300_K_per_cm3": 8.1e+20, "conduction_bottom_at": "M", "distance_to_the_next_conduction_band_eV": 0.2, "hole_mass_mₑ": 5.1, "hole_masses_by_direction_mₑ": {"in the ab plane": 3.4, "along c": "over 50"}, "hole_density_of_states_mass_mₑ": 11, "effective_density_of_valence_states_at_300_K_per_cm3": 9.7e+20, "valence_top_at": "K", "distance_to_the_next_valence_band_eV": 2.75}, "structure": {"cell": {"a": 5.977, "c": 7.47}, "sites": [["Rb", "1a", 0, 0, 0], ["Rb", "2d", "1/3", "2/3", 0.3269], ["Mg", "2d", "1/3", "2/3", 0.8531], ["Sn", "1b", 0, 0, 0.5], ["F", "3e", 0.5, 0, 0], ["F", "6i", 0.1793, 0.8207, 0.6934]], "relaxed_in": "r²SCAN", "starting_structure": "a calculated one from the Alexandria database"}, "ground_state": {"method": "r²SCAN", "program": "dft", "energy_above_hull_meV_per_atom": 59, "magnetic_order": "none"}, "notes_on_the_results": {"notes": ["Holes, whose edge lies at K: 3.44 mₑ in the ab plane and 230 along c, with a harmonic mean of 5.12. Their density-of-states mass, with all bands and valleys, is 11.4 mₑ. At the edge's own wavevector, the next band lies 2.97 eV lower. Among the states within 0.1 eV of the edge, that vertical distance falls to about 2.75 eV.", "With spin–orbit coupling the conduction bottom is at A, so the electrons' masses may differ from these."], "on_the_method": {"known_error": "We have no test on bands as narrow as its electrons' and holes', whose masses depend strongly on the functional, and whose real carriers often hop as small polarons."}}, "run_times": {"this_property": ["r²SCAN single point with band energies, 2 runs (15 atoms, 36 k-points): 8 s (bands at 2 k-points) and 17 s (bands at 38 k-points) on 4 vCPUs (Intel Xeon).", "r²SCAN single point with band energies, 4 runs (15 atoms, 36 k-points): from 17 s (bands at 228 k-points) to 29 s (bands at 320 k-points) on 16 vCPUs (Intel Xeon), summing to 95 s.", "BoltzTraP2, band interpolation and Boltzmann transport (15 atoms, 4 bands, 459 irreducible k-points): 4 s on 4 vCPUs (Intel Xeon).", "Together these used 27 vCPU-minutes."]}}